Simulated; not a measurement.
{"formula": "C11H17NO4", "space_group": "Cc", "property": "Bader charges", "method": {"name": "r²SCAN+rVV10, with Bader's analysis of the density", "program": "our DFT code", "known_error": "In our tests on over 100 crystals, our DFT code's and VASP's mean charges of an element differed by 0.01 e in the median, and by about 0.3 e at most, in perchlorates, where our DFT code's match a calculation with all the electrons."}, "notes": ["Sites are numbered by element in the order of the structure's list, and are given only where an element's atoms differ by 0.05 e or more.", "A Bader charge is not an oxidation state: in a salt it's usually smaller, and in an alloy it also counts how the atoms share the space.", "Our own script averages the atoms' charges, and gives any maximum of the density on a bond between two like atoms of a non-metal or metalloid to those atoms.", "The remaining notes are on the crystal's structure and ground state.", "In a crystal of molecules, the gap in r²SCAN+rVV10 was typically 35 to 45% narrower than by G₀W₀ in our tests."], "values": {"mean_charges_e": {"C": 0.42, "H": 0.09, "O": -1.23, "N": -1.31}, "charges_of_unlike_sites_e": {"C1": 0.02, "C2": -0.01, "C3": -0.02, "C4": -0.03, "C5": 2.17, "C6": 1.67, "C7": 0.46, "C8": -0.01, "C9": 0.43, "C10": -0.01, "C11": -0.03, "H1": 0.04, "H2": 0.03, "H3": 0.48, "H4": 0.02, "H5": 0.03, "H6": 0.03, "H7": 0.04, "H8": 0.02, "H9": 0.03, "H10": 0.04, "H11": 0.04, "H12": 0.04, "H13": 0.66, "H14": 0.02, "H15": 0.04, "H16": 0.03, "H17": 0.03, "O1": -1.23, "O2": -1.15, "O3": -1.26, "O4": -1.28}, "mean_basin_volumes_Å3": {"C": 8.0, "H": 6.4, "O": 16.8, "N": 15.3}}, "structure": {"cell": {"a": 5.982, "b": 17.677, "c": 10.826, "beta": 91.33}, "sites": [["C", "4a", 0, 0.0138, 0], ["C", "4a", 0.0095, 0.3009, 0.8348], ["C", "4a", 0.0471, 0.0482, 0.8711], ["C", "4a", 0.1081, 0.1803, 0.2783], ["C", "4a", 0.1249, 0.3491, 0.2528], ["C", "4a", 0.178, 0.0218, 0.5783], ["C", "4a", 0.2915, 0.4455, 0.3901], ["C", "4a", 0.2956, 0.4731, 0.9404], ["C", "4a", 0.3159, 0.2266, 0.2541], ["C", "4a", 0.3463, 0.4169, 0.5235], ["C", "4a", 0.3786, 0.2271, 0.1188], ["H", "4a", -0.0328, 0.198, 0.2202], ["H", "4a", 0.0333, 0.2413, 0.6064], ["H", "4a", 0.0225, 0.457, 0.2609], ["H", "4a", 0.0549, 0.3578, 0.8053], ["H", "4a", 0.0639, 0.1844, 0.3754], ["H", "4a", 0.101, 0.0075, 0.8025], ["H", "4a", 0.1418, 0.1009, 0.8706], ["H", "4a", 0.1542, 0.264, 0.8251], ["H", "4a", 0.1462, 0.1213, 0.2578], ["H", "4a", 0.1621, 0.4575, 1.0026], ["H", "4a", 0.2161, 0.4252, 0.5912], ["H", "4a", 0.2468, 0.252, 0.061], ["H", "4a", 0.2925, 0.1205, 0.6247], ["H", "4a", 0.3343, 0.4288, 0.8744], ["H", "4a", 0.4283, 0.362, 0.5304], ["H", "4a", 0.4043, 0.1687, 0.0894], ["H", "4a", 0.4638, 0.1969, 0.4317], ["O", "4a", 0.1586, 0.096, 0.581], ["O", "4a", 0.2861, 0.3054, 0.2986], ["O", "4a", 0.329, 0.0135, 0.1309], ["O", "4a", 0.4856, 0.1708, 0.6728], ["N", "4a", 0.1255, 0.4188, 0.3039]], "relaxed_in": "r²SCAN+rVV10", "starting_structure": "a measured one from the Crystallography Open Database"}, "ground_state": {"method": "r²SCAN+rVV10", "program": "our DFT code", "energy_above_hull_meV_per_atom": 187, "magnetic_order": "none"}, "notes_on_the_results": {"notes": ["The basins leave out 2% of the cell, where the density is under 0.001 electrons per bohr³.", "The remaining notes are on the crystal's structure and ground state.", "Its volume ends 9% smaller than in the measured structure from which it began. The calculation leaves out thermal and zero-point expansion."]}, "run_times": {"this_property": ["Our DFT code, r²SCAN+rVV10 single point with Bader charges (66 atoms, 81 k-points): 62 s on 16 vCPUs (AMD EPYC)."]}}